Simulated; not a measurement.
{"formula": "C6H4Cl2CuN2S", "space_group": "P2_1/m", "property": "surface energy and band edges", "of": {"face": "(0 0 1)", "termination": "2 H, with half a plane of C at 0.91 Å and C2H2 at 2.03 Å beneath it as cut"}, "method": {"name": "r²SCAN+rVV10 on a slab, with HSE06 for the band edges that are marked so", "program": "dft", "known_error": "Magnets with a gap are untested, and on ten faces of other crystals ionisation energies were on average 0.8 eV too low in r²SCAN and 0.4 eV off in HSE06, and up to 1.7 and 1.1 too low."}, "notes": ["The slab was started in the crystal's magnetic order, and no other was tried at the face.", "Layers, chains or molecules can stay where the learned potential left them, with forces under the limit, so the outer atoms' moves are unsure.", "The moments are sizes, for each element's outermost atoms, however deep those lie. Each is within a sphere whose radius is about 0.4 of its atom's shortest bond, so a change in that bond at the face changes the value by that alone.", "The cut isn't flat, but goes round some atoms.", "The cut breaks no bond between nearest neighbours.", "The slab's atoms weren't shaken in DFT, so any distortion that orders the orbitals at the face may have been missed. In our tests with a U on six faces whose ions have a choice of orbitals, shaking lowered two surface energies, by 12 and 23%.", "The slab is bare and stoichiometric. A learned potential (PET-OMat) chose its cut and starting positions, from which r²SCAN+rVV10 relaxed it, with its middle held. A reconstruction may have been missed.", "The remaining notes are on the crystal's structure and ground state.", "r²SCAN binds monovalent Cu in halides too weakly against divalent Cu and the metal, by 0.3 to 0.5 eV for each Cu atom in our tests against measurement. So it makes the real CuCl, CuBr and CuI unstable, and halides with less Cu too stable.", "Without a U, the gap in r²SCAN+rVV10 of a compound with moments on an open d shell can be several times too narrow.", "r²SCAN+rVV10 can choose the wrong magnetic order, or give one to a crystal that really has none."], "structure": {"cell": {"a": 3.681, "b": 12.391, "c": 8.694, "beta": 98.87}, "sites": [["Cu", "2a", 0, 0, 0], ["C", "4f", 0.0033, 0.1342, 0.6321], ["C", "4f", 0.0316, 0.692, 0.2315], ["C", "4f", 0.0471, 0.1928, 0.5026], ["N", "4f", 0.0638, 0.6516, 0.0898], ["H", "4f", -0.0015, 0.0471, 0.6329], ["H", "4f", 0.083, 0.1511, 0.3965], ["S", "2e", 0.9037, 0.25, 0.0304], ["Cl", "4f", 0.4642, 0.0607, 0.1831]], "relaxed_in": "r²SCAN+rVV10", "starting_structure": "a measured one from the Crystallography Open Database", "slab": {"atoms": 96, "thickness_A": 25.8, "surface_cell": {"a": 3.68, "b": 12.39, "gamma": 90.0}}}, "values": {"surface_energy_J_per_m2": 0.15, "cleavage_energy_meV_per_A2": 18.2, "ionisation_energy_eV": 5.26, "electron_affinity_eV": 4.04, "ionisation_energy_hse06_eV": 5.68, "electron_affinity_hse06_eV": 3.18, "gap_at_face_eV": 1.22, "tensile_surface_stress_averaged_over_directions_N_per_m": 0.0, "outer_atoms_move_out_from_slab_middle_A": {"H": 0.04}, "moment_within_spheres_of_topmost_atoms_μB": {"Cu": 0.61}, "their_moment_within_spheres_in_the_crystal_μB": {"Cu": 0.61}}, "ground_state": {"method": "r²SCAN+rVV10", "program": "dft", "energy_above_hull_meV_per_atom": 264, "magnetic_order": "antiferromagnetic"}, "run_times": {"this_property": ["The learned potential PET-OMat, first guess at the structure, which DFT may not use (32 atoms): 10 s on 4 vCPUs (AMD EPYC).", "The learned potential PET-OMat, screening and relaxations of candidate slabs, 4 runs: from 2.2 min (at most 96 atoms, 1 face) to 14 min (at most 200 atoms, 9 faces) on 16 vCPUs, summing to 24 min.", "r²SCAN+rVV10 relaxation in a fixed cell, 6 runs (spin-polarised, cell with vacuum): from 40 s (32 atoms, 10 k-points, 9 steps) to 4.1 min (192 atoms, 4 k-points, 5 steps) on 16 vCPUs (Intel Xeon), summing to 15 min.", "r²SCAN+rVV10 single point, 14 runs (spin-polarised): from 13 s (32 atoms, 42 k-points) to 3.7 min (192 atoms, 6 k-points, cell with vacuum) on 16 vCPUs (Intel Xeon), summing to 14 min.", "r²SCAN+rVV10 single point with band energies, 4 runs (spin-polarised): from 16 s (32 atoms, 20 k-points, bands at 1 k-point) to 5.5 min (192 atoms, 6 k-points, bands at 17 k-points, cell with vacuum) on 16 vCPUs (Intel Xeon), summing to 11 min.", "HSE06 single point with band energies (32 atoms, 20 k-points, bands at 4 k-points, spin-polarised): 88 s on 16 vCPUs (AMD EPYC).", "HSE06 single point, 3 runs (spin-polarised, cell with vacuum): from 93 s (32 atoms, 10 k-points) to 4.9 min (64 atoms, 4 k-points) on 16 vCPUs (Intel Xeon), summing to 11 min.", "Together these used 21 vCPU-hours.", "These runs were for 3 cuts of its faces together."]}}